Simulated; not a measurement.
{"formula": "Ca2Cu4GeSi3", "space_group": "P-4m2", "property": "electric field gradients and quadrupole couplings", "method": {"name": "r²SCAN", "program": "dft", "known_error": "In our tests on 74 crystals, 83 quadrupole couplings of various elements lay typically 10% from the measured ones, and within 25% four times in five, though small ones can be far off."}, "caution": "Some of these results are doubtful; see the notes after them.", "structure": {"cell": {"a": 4.037, "c": 10.03}, "sites": [["Ca", "2g", 0, 0.5, 0.2444], ["Cu", "1a", 0, 0, 0], ["Cu", "1b", 0.5, 0.5, 0], ["Cu", "2g", 0, 0.5, 0.6376], ["Ge", "1c", 0.5, 0.5, 0.5], ["Si", "1d", 0, 0, 0.5], ["Si", "2g", 0, 0.5, 0.8724]], "relaxed_in": "r²SCAN", "starting_structure": "a calculated one from the Alexandria database"}, "values": {"sites": null}, "ground_state": {"method": "r²SCAN", "program": "dft", "energy_above_hull_meV_per_atom": 64, "magnetic_order": "none"}, "notes_on_the_results": {"notes": ["The gradients are for atoms at rest. Vzz is the tensor's principal value of largest size, in 10²¹ V/m², and η its asymmetry. C_Q is the size of eQVzz/h, for ⁶³Cu, which has spin 3/2 and Q = −220 mb (Stone, IAEA, INDC(NDS)-0833, 2021). A site's number counts its element's sites in the structure's order. None is given as a value, since a gradient at Cu didn't settle.", "The gradient at Cu1 didn't settle, since its Vzz of about −0.18 changes by 0.14 on a coarser mesh of k-points.", "The gradient at Cu2 didn't settle, since its Vzz of about −0.09 changes by 0.13 on a coarser mesh of k-points.", "At Cu3, Vzz = −1.85 along c (towards a neighbouring Si) and η = 0.19, so ⁶³Cu has C_Q = 9.84 MHz and its NQR line at 4.95 MHz. A coarser mesh of k-points changes it by 6%.", "By Löwdin's projections, Cu3's d orbitals hold 9.67 electrons, and dxy + dx²−y² − (dxz + dyz)/2 − dz² is 0.00, with z along the axis of Vzz. These counts move charge from anions to cations, so they compare only between sites with like neighbours, and to about 0.03 electron. A positive imbalance makes Vzz more positive, but uneven p orbitals, which aren't counted, often outweigh it.", "Vzz at other sites: Ca +1.24, Ge −10.6, Si1 −4.15, Si2 −0.04.", "At another element's site that isn't called unsure, a coarser mesh of k-points may change the gradient by up to a quarter, or by 0.04 × 10²¹ V/m² where it is small."]}, "run_times": {"this_property": ["r²SCAN single point with electric field gradients (10 atoms, 2,400 k-points): 38 s on 16 vCPUs (Intel Xeon).", "r²SCAN single point with electric field gradients (10 atoms, 1,152 k-points): 38 s on 4 vCPUs (AMD EPYC).", "r²SCAN single point (10 atoms, 576 k-points): 32 s on 4 vCPUs (AMD EPYC).", "Together these used 15 vCPU-minutes."]}}